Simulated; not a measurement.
{"stack_from_the_bottom_up": "MoSi2(110) | about 12 C atoms per nm² | MoSi2(110)", "subject": "The electrical resistance and the adhesion of a join that holds foreign atoms, such as an etch, a precursor or the air leaves, as at the floor of a via in a chip's wiring.", "series": ["Conductors on both sides of about 12 C atoms per nm² (what changes is the conductor)", "C between two crystals of MoSi2(110) (what changes is its amount)", "About 12 foreign atoms per nm² between two crystals of MoSi2(110) (what changes is their element)"], "method": {"structure": "Plane-wave PAW r²SCAN in our DFT code, at 0 K, with a smooth cutoff centred on 450 eV and no spin–orbit coupling. The slab has 137 atoms and 71 Å², with vacuum beyond it and a dipole correction. Its crystals share one plane lattice, at which each bulk was relaxed along the normal. Each lead's outer planes keep that bulk's spacing, and the upper ones move as one block. The rest was relaxed with 12 k-points in the plane and 0.2 eV of Gaussian smearing, without spin.", "search": "The learned potentials PET-MAD-XS and PET-MAD proposed forms, in 2,070 relaxations and short anneals. Those varied each crystal's translation and twin, the foreign atoms' places, those of a compound's unlike atoms, and the number of each lead's atoms at its face (by whole formula units), which come from or go to its bulk. The first, independent searches ended 0.00, 0.12, 0.33 and 0.47 J/m² over PET-MAD's lowest, and others went on from their forms, so a lower one may well exist. r²SCAN relaxed 12 forms, and the lowest that kept both leads' crystals whole is given, whose start PET-MAD had put 0.16 J/m² over its own. The faces, their orientation and the repeat were chosen, and the foreign atoms were kept at the join and from forming a gas's molecules, so their loss wasn't tried.", "resistance": "Landauer transmission at zero bias between two semi-infinite perfect crystals, from plane-wave PAW DFT in our DFT code, in r²SCAN, PBEsol and LAK (the meta-GGA of Lebeda, Aschebrock and Kümmel), all on one structure. The junction's potential comes from a slab of 257 atoms, with about 15 Å or more of each crystal, k-points that span 38 Å or more, a Gaussian smearing of 0.1 eV and no search for lower electronic states. Each crystal's potential comes from a bulk run of its own. The plane waves fade out smoothly around 450 eV in r²SCAN, 390 eV in PBEsol and 570 eV in LAK. The conductance per area, G, is averaged over the electrons' energies at 300 K, with the atoms at rest, and is summed over 74 inequivalent k-points in r²SCAN, on a fixed mesh of 12×12. With G₁ and G₂ the perfect crystals' ballistic conductances, the specific resistance is 1/G − (1/G₁ + 1/G₂)/2, a formula that takes the arriving electrons' directions to be randomised. 1 fΩ m² is 10⁻¹⁵ Ω m².", "adhesion": "The work of separation is the least that was found for a cut at the join, with the foreign atoms free to take any place on either face, so a fast crack may need more. The leads' atoms only relax after each such move, though that can rebuild a face. None comes from or goes to the bulk on parting, so the faces keep any vacancies of the join. The potentials relaxed 990 partings, and r²SCAN their best 6. Those came from two independent searches, whose works differed by 0.35 J/m² (13.3%). They tried other places for the foreign atoms only in cuts that ran among them or within about a plane of the nearest, though then from any depth, and only relaxed the other cuts. Each half keeps the stack's plane lattice, and was shaken and relaxed by r²SCAN, with no other search for reconstructions. The energies are single points with 28 k-points and 0.15 eV of smearing, extrapolated to none, each with a search for lower electronic states, which tries other magnetic orders in r²SCAN only. PBEsol and RPBE use r²SCAN's structures, scaled evenly to their own mean volume of the two leads."}, "checks_and_errors": {"resistance": "This method missed its lab check. On sharp joins of 27 pairs of elemental metals, the main method differed from the resistances measured in cold, mostly sputtered multilayers by a factor of 1.8 on average, with 16 too high, and several off by over threefold. A magnet counted by a quarter of the sum of its two spins' resistances. Without the 4 pairs that mix most in those samples the mean factor was 1.6. Where two pairs' measurements differ by over 75%, it ordered them rightly 83% of the time. Through a layer of h-BN it was many orders of magnitude under the one measurement, whose transferred sheet may not have been in clean contact. We found no usable measurement for a conducting liner, a residue or a compound's join. As a second code, SIESTA with TBtrans repeated 88 of our smaller junctions in PBEsol, on the same structures and by the same formula. Of those, 53 had a liner or residue, and 81 were drawn at random. It gave no result on 2 more. It hadn't finished 2 more. Our DFT code's whole resistance differed from SIESTA's by a median 1.9%, and by at most 17%.", "adhesion": "Works of adhesion missed our lab check, on 12 similar pairs, nearly all with Cu. Clean cells at 0 K differed from the measurements, most of which were made hot, by 99% of their size on average (10 too high).", "our_tests_of_these_stacks": "In 12 stacks, longer leads with refined k-points moved the resistance by under 4%, but by 9% through graphene. In eight, denser k-points moved the work by under 1%. The structure is far less sure. Nearly tied forms have differed twofold in resistance. In ten such joins a repeat of 1.6 to 2 times the area, with nearly the same amount, changed the resistance by a median 11% and by up to 33%. It changed the work by a median 11% and by up to 43%, except that the weakest join's doubled. Those changes include any misses of the searches. In 12 drawn at random, a search of twice the effort from another seed ended over 0.01 J/m² lower twice and higher twice, by up to 0.09 J/m² (about 4% of a typical work). ", "limits": "A join with foreign atoms is in the lowest form that was found with the conductors' faces free to rearrange, and not as a process would leave it. Leads of one conductor are aligned or twinned, so their clean join has no ordinary grain boundary and little or no resistance, whereas two conductors' has its own. The repeat is too small for wide islands. Semilocal functionals can make an oxide or a halide conduct too well."}, "layers_in_r²SCAN": {"lower MoSi2": {"crystal": "C11b", "surface_cells": 4, "principal_strains_in_the_plane_percent": [0.0, 0.0], "strain_along_the_normal_percent": 0.0}, "C": {"atoms": {"C": 8}, "atoms_per_nm2": 11.3, "range_of_their_heights_A": 1.82}, "upper MoSi2": {"crystal": "C11b", "surface_cells": 4, "principal_strains_in_the_plane_percent": [0.0, 0.0], "strain_along_the_normal_percent": 0.0, "least_angle_between_its_closest_rows_and_those_of_the_crystal_below_deg": 0}, "the_conductor's_atoms_at_the_join_beyond_two_perfect_faces": 9}, "resistance": {"by_method": {"r²SCAN": {"specific_resistance_fOhm_m2": 7.68, "conductance_per_fOhm_m2": 0.06029, "perfect_crystal's_ballistic_conductance_per_fOhm_m2": 0.112, "percent_of_channels_reflected": 46.3, "change_in_the_resistance_on_every_other_k_point_percent": 0.6}, "PBEsol": {"specific_resistance_fOhm_m2": 6.73, "conductance_per_fOhm_m2": 0.06673, "perfect_crystal's_ballistic_conductance_per_fOhm_m2": 0.121, "percent_of_channels_reflected": 44.9, "program's_estimate_of_the_k_sum's_error_in_the_conductance_percent": 0.9}, "LAK": {"specific_resistance_fOhm_m2": 9.77, "conductance_per_fOhm_m2": 0.05162, "perfect_crystal's_ballistic_conductance_per_fOhm_m2": 0.104, "percent_of_channels_reflected": 50.5, "program's_estimate_of_the_k_sum's_error_in_the_conductance_percent": 0.9}}, "range_across_methods_as_percent_of_their_mean": 37.7, "what_it_adds_to_a_via_of_10_by_10_nm_in_r²SCAN_ohm": 76.8}, "adhesion": {"the weakest cut": {"work_of_separation_J_m2": {"r²SCAN": 2.66, "PBEsol": 3.19, "RPBE": 2.22}, "C_atoms_on_each_half": {"lower": 1, "upper": 7}, "outer_layers_of_each_relaxed_half_ending_at_its_face": {"lower": "8 Si + 4 Mo / 8 Si + 4 Mo / 1 C", "upper": "8 Si + 4 Mo / 7 C + 6 Si + 3 Mo (over 0.9 Å)"}, "work_functions_of_the_parted_faces_in_r²SCAN_eV": {"lower half": 4.58, "upper half": 4.96}}}, "with_copper_for_comparison": {"Cu(111) | about 12 C atoms per nm² | Cu(111)": {"specific_resistance_fOhm_m2": {"r²SCAN": 0.828, "PBEsol": 0.806, "LAK": 0.855}, "work_of_separation_J_m2": {"r²SCAN": 2.26, "PBEsol": 2.6, "RPBE": 1.45}, "notes": ["On parting, 10 Cu of the leads moved by over 1 Å (up to 2.8), and the work includes whatever that rebuilding gains."]}}, "bonds_and_charges_in_r²SCAN": {"C": {"its_atoms": {"C": {"atoms": 8, "mean_bader_charge_e": -1.17}}, "their_neighbours": {"C-C": {"shortest_A": 1.39, "within_1.82_A": {"for_each_atom": 1.8, "mean_A": 1.46}}, "C-Si": {"shortest_A": 1.84, "within_2.24_A": {"for_each_atom": 1.5, "mean_A": 1.95}}, "C-Mo": {"shortest_A": 2.18, "within_2.65_A": {"for_each_atom": 1.4, "mean_A": 2.29}}}, "the_leads'_atoms_within_its_range_of_heights": {"Mo": {"atoms": 3, "mean_bader_charge_e": 0.33}, "Si": {"atoms": 6, "mean_bader_charge_e": 0.59}}, "the_leads'_atoms_that_it_touches_beyond_that_range": {"Si": {"atoms": 7, "mean_bader_charge_e": 0.5}, "Mo": {"atoms": 5, "mean_bader_charge_e": 0.35}}}, "the leads' deeper relaxed planes": {"lower MoSi2": {"Si": {"atoms": 16, "mean_bader_charge_e": -0.07}, "Mo": {"atoms": 8, "mean_bader_charge_e": 0.16}}, "upper MoSi2": {"Mo": {"atoms": 8, "mean_bader_charge_e": 0.16}, "Si": {"atoms": 16, "mean_bader_charge_e": -0.08}}}, "net_bader_charge_e_per_nm2": {"C": -13.2}}, "notes": ["From the bottom up, the repeat's layers of atoms around the C are 8 Si + 4 Mo / 8 Si + 4 Mo / 8 C + 6 Si + 3 Mo (over 1.8 Å) / 8 Si + 4 Mo / 8 Si + 4 Mo, with 2.3, 2.4, 2.3 and 2.3 Å between their mean heights. Those foreign atoms have 7 bonds to each other. The plane there that the fewest bonds between the leads' atoms cross has 62% as many as in the lower crystal, counting a bond as fading from 2.68 to 3.0 Å.", "On parting, 2 Si of the leads moved by over 1 Å (up to 2.6), and the work includes whatever that rebuilding gains.", "In r²SCAN, PBEsol and LAK: a crystal has few channels. "], "structure": {"about": "The relaxed slab. Its first 24 atoms and its next 24 are perfect crystal, which the lower and the upper lead continue.", "cell_A": [[9.0347, 0.0, 0.0], [4.4961, 7.8366, 0.0], [0.0, 0.0, 37.0]], "atoms_A": [["Si", 2.268, 1.314, 8.764], ["Si", 9.034, 5.232, 8.764], ["Si", 6.786, 1.314, 8.764], ["Si", 4.516, 5.232, 8.764], ["Si", 9.014, 2.604, 8.764], ["Si", 6.745, 6.523, 8.764], ["Si", 4.497, 2.604, 8.764], ["Si", 11.262, 6.523, 8.764], ["Mo", 0.0, 0.0, 8.764], ["Mo", 6.765, 3.918, 8.764], ["Mo", 4.517, 0.0, 8.764], ["Mo", 2.248, 3.918, 8.764], ["Si", 10.168, 3.273, 6.5], ["Si", 7.899, 7.191, 6.5], ["Si", 5.651, 3.273, 6.5], ["Si", 12.417, 7.191, 6.5], ["Si", 7.88, 4.564, 6.5], ["Si", 1.114, 0.645, 6.5], ["Si", 3.362, 4.564, 6.5], ["Si", 5.632, 0.645, 6.5], ["Mo", 7.9, 1.959, 6.5], ["Mo", 5.631, 5.877, 6.5], ["Mo", 3.383, 1.959, 6.5], ["Mo", 10.148, 5.877, 6.5], ["Mo", 11.328, 4.043, 27.037], ["Mo", 4.563, 0.125, 27.037], ["Mo", 6.811, 4.043, 27.037], ["Mo", 9.08, 0.125, 27.037], ["Si", 11.308, 6.648, 27.037], ["Si", 4.542, 2.73, 27.037], ["Si", 6.79, 6.648, 27.037], ["Si", 9.06, 2.73, 27.037], ["Si", 4.562, 5.357, 27.037], ["Si", 6.831, 1.439, 27.037], ["Si", 9.079, 5.357, 27.037], ["Si", 2.314, 1.439, 27.037], ["Mo", 3.428, 2.084, 29.301], ["Mo", 10.193, 6.003, 29.301], ["Mo", 7.945, 2.084, 29.301], ["Mo", 5.676, 6.003, 29.301], ["Si", 3.408, 4.689, 29.301], ["Si", 5.677, 0.77, 29.301], ["Si", 7.925, 4.689, 29.301], ["Si", 1.16, 0.77, 29.301], ["Si", 5.697, 3.398, 29.301], ["Si", 12.462, 7.316, 29.301], ["Si", 10.214, 3.398, 29.301], ["Si", 7.945, 7.316, 29.301], ["Si", 10.095, 3.294, 15.477], ["Si", 7.958, 7.137, 15.64], ["Si", 5.627, 3.24, 15.591], ["Si", 12.432, 7.235, 15.529], ["Si", 7.905, 4.578, 15.625], ["Si", 1.128, 0.585, 15.517], ["Si", 3.429, 4.593, 15.513], ["Si", 5.651, 0.613, 15.507], ["Mo", 7.871, 1.95, 15.51], ["Mo", 5.658, 5.873, 15.557], ["Mo", 3.39, 1.967, 15.63], ["Mo", 10.211, 5.909, 15.502], ["Si", 9.036, 5.234, 13.309], ["Si", 2.27, 1.311, 13.275], ["Si", 4.53, 5.242, 13.271], ["Si", 6.772, 1.312, 13.243], ["Si", 6.761, 6.522, 13.306], ["Si", 9.009, 2.6, 13.264], ["Si", 11.261, 6.522, 13.303], ["Si", 4.491, 2.602, 13.32], ["Mo", 6.772, 3.919, 13.305], ["Mo", 0.004, 0.003, 13.278], ["Mo", 2.259, 3.902, 13.307], ["Mo", 4.502, 0.013, 13.293], ["Si", 7.898, 7.187, 11.027], ["Si", 10.17, 3.276, 11.023], ["Si", 12.413, 7.187, 11.018], ["Si", 5.651, 3.274, 11.033], ["Si", 1.118, 0.645, 11.017], ["Si", 7.879, 4.564, 11.035], ["Si", 5.624, 0.644, 11.022], ["Si", 3.364, 4.562, 11.023], ["Mo", 5.631, 5.877, 11.027], ["Mo", 7.898, 1.957, 11.021], ["Mo", 10.148, 5.875, 11.032], ["Mo", 3.383, 1.961, 11.028], ["Mo", 3.457, 2.034, 20.239], ["Mo", 10.194, 6.077, 20.309], ["Mo", 7.91, 2.087, 20.165], ["Mo", 5.678, 5.977, 20.225], ["Si", 3.408, 4.862, 20.394], ["Si", 5.671, 0.738, 20.199], ["Si", 7.886, 4.782, 20.247], ["Si", 1.14, 0.724, 20.167], ["Si", 5.688, 3.378, 20.281], ["Si", 12.424, 7.343, 20.175], ["Si", 10.249, 3.233, 20.46], ["Si", 7.949, 7.3, 20.145], ["Mo", 4.553, 0.126, 22.511], ["Mo", 11.339, 4.035, 22.531], ["Mo", 9.078, 0.138, 22.477], ["Mo", 6.817, 4.043, 22.509], ["Si", 4.546, 2.72, 22.518], ["Si", 11.311, 6.667, 22.507], ["Si", 9.027, 2.732, 22.537], ["Si", 6.794, 6.656, 22.478], ["Si", 6.821, 1.445, 22.481], ["Si", 4.587, 5.364, 22.55], ["Si", 2.319, 1.416, 22.52], ["Si", 9.08, 5.358, 22.52], ["Mo", 10.2, 5.998, 24.773], ["Mo", 3.424, 2.086, 24.771], ["Mo", 5.68, 6.008, 24.769], ["Mo", 7.939, 2.079, 24.772], ["Si", 5.675, 0.765, 24.767], ["Si", 3.414, 4.692, 24.799], ["Si", 1.156, 0.769, 24.77], ["Si", 7.926, 4.691, 24.782], ["Si", 12.461, 7.319, 24.771], ["Si", 5.698, 3.396, 24.78], ["Si", 7.947, 7.316, 24.769], ["Si", 10.209, 3.395, 24.791], ["Mo", 6.571, 3.869, 17.9], ["Mo", 4.536, 0.192, 17.838], ["C", 11.63, 5.078, 17.162], ["Si", 6.765, 1.309, 17.795], ["Si", 2.23, 1.18, 17.944], ["Si", 11.145, 6.67, 17.976], ["C", 11.154, 3.985, 18.021], ["C", 3.274, 3.754, 18.911], ["C", 8.637, 3.847, 18.723], ["C", 10.028, 4.34, 18.984], ["C", 1.792, 2.83, 17.187], ["Si", 6.824, 6.47, 17.846], ["Si", 8.985, 2.439, 17.59], ["C", 4.778, 2.338, 17.383], ["C", 4.481, 3.153, 18.472], ["Si", 4.502, 5.385, 17.837], ["Mo", 0.005, 0.018, 17.865]]}, "run_times": ["r²SCAN relaxation of a bulk crystal, in our DFT code (3 atoms): 11 s on 16 vCPUs (AMD EPYC).", "r²SCAN relaxation of the bulk crystals on their common plane lattice, in our DFT code (3 atoms): 27 s on 16 vCPUs (AMD EPYC).", "search for the stack's forms with the learned potentials PET-MAD-XS and PET-MAD, 7 runs (128 to 137 atoms): 1,557 to 5,142 s each on 16 vCPUs (AMD EPYC).", "r²SCAN relaxation of the stack, in our DFT code, 12 runs (128 to 137 atoms): 342 to 3,213 s each on 16 vCPUs (AMD EPYC, Intel Xeon).", "r²SCAN single point of a strained bulk crystal, in our DFT code (3 atoms): 40 s on 16 vCPUs (AMD EPYC).", "r²SCAN single point, in our DFT code (137 atoms): 1,312 s on 32 vCPUs (Intel Xeon).", "search for the weakest cut with the learned potentials PET-MAD-XS and PET-MAD, 2 runs (137 atoms): 658 to 698 s each on 16 vCPUs (AMD EPYC).", "r²SCAN relaxation of one of the parted halves, in our DFT code, 12 runs (61 to 76 atoms): 51 to 289 s each on 16 vCPUs (AMD EPYC, Intel Xeon, Intel Xeon 6975P-C).", "r²SCAN single point, in our DFT code, 2 runs (61 to 76 atoms): 446 to 2,058 s each on 16 vCPUs (AMD EPYC, Intel Xeon).", "PBEsol relaxation of a bulk crystal, in our DFT code (3 atoms): 13 s on 16 vCPUs (AMD EPYC).", "PBEsol single point, in our DFT code, 2 runs (61 to 76 atoms): 171 to 272 s each on 16 vCPUs (AMD EPYC).", "RPBE relaxation of a bulk crystal, in our DFT code (3 atoms): 14 s on 16 vCPUs (AMD EPYC).", "RPBE single point, in our DFT code, 2 runs (61 to 76 atoms): 250 to 298 s each on 16 vCPUs (AMD EPYC).", "PBEsol single point, in our DFT code (137 atoms): 25 s on one H100.", "RPBE single point, in our DFT code (137 atoms): 24 s on one H100.", "r²SCAN transmission in our DFT code (257 atoms): 87 s on one H100.", "PBEsol transmission in our DFT code, 2 runs (257 atoms): 99 to 290 s each on one H100.", "LAK transmission in our DFT code, 2 runs (257 atoms): 114 to 528 s each on one H100."]}